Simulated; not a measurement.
{"formula": "Mg3RhPt2", "space_group": "P4/mmm", "property": "electric field gradients and quadrupole couplings", "method": {"name": "r²SCAN", "program": "dft", "known_error": "These runs use's own PAW data, which differ from the ground state's."}, "notes": ["The gradients are for atoms at rest. Vzz is the tensor's principal value of largest size. A coupling is the size of eQVzz/h, for the isotope's tabulated quadrupole moment Q (Stone, IAEA, INDC(NDS)-0833, 2021). A site's number counts its element's sites in the structure's order.", "Spin–orbit coupling is left out, which can move the gradients at and beside Pt. In our tests it moved some heavy elements' by next to nothing, and Bi's in Bi₂Se₃ by over half.", "We haven't compared a gradient at Pt with measurement, so the known error doesn't cover it."], "caution": "Some of these results are doubtful; see the notes after them.", "values": {"sites": {"Mg1": {"Vzz_1e21_V_per_m2": 0.22, "asymmetry": 0.0, "isotope": "25Mg", "quadrupole_coupling_size_MHz": 1.07, "highest_NQR_line_MHz": 0.32}, "Mg2": {"Vzz_1e21_V_per_m2": 0.08, "asymmetry": 0.0, "isotope": "25Mg", "quadrupole_coupling_size_MHz": 0.387, "highest_NQR_line_MHz": 0.116}, "Rh": {"Vzz_1e21_V_per_m2": 1.86, "asymmetry": 0.0}, "Pt": {"Vzz_1e21_V_per_m2": -7.54, "asymmetry": 0.0, "Vzz_axis": "along c"}}}, "structure": {"cell": {"a": 3.127, "c": 9.276}, "sites": [["Mg", "1a", 0, 0, 0], ["Mg", "2g", 0, 0, 0.3398], ["Rh", "1d", 0.5, 0.5, 0.5], ["Pt", "2h", 0.5, 0.5, 0.1688]], "relaxed_in": "r²SCAN", "starting_structure": "a calculated one from the Alexandria database"}, "ground_state": {"method": "r²SCAN", "program": "dft", "energy_above_hull_meV_per_atom": 25, "magnetic_order": "none"}, "notes_on_the_results": {"notes": ["By Löwdin's projections in the DFT code, Pt's d orbitals hold 9.42 electrons, and dxy + dx²−y² − (dxz + dyz)/2 − dz² is −0.01, with z along the axis of Vzz. These counts move charge from anions to cations, so they compare only between sites with like neighbours, and to about 0.03 electron. A positive imbalance makes Vzz more positive, but uneven p orbitals, which aren't counted, often outweigh it.", "The gradient at Pt is what is left of large parts that cancel.", "At Mg1, Mg2 and Rh, a coarser mesh of k-points may change the gradient by up to a quarter, or by 0.04 × 10²¹ V/m² where it is small.", "The remaining notes are on the crystal's structure and ground state.", "The crystal lies 25 meV per atom above another structure of this formula, one built by analogy with a form of Li₂Mg₃Rh, in space group P-3m1."]}, "run_times": {"this_property": ["r²SCAN single point with electric field gradients (6 atoms, 4,056 k-points): 69 s on 4 vCPUs (Intel Xeon).", "r²SCAN single point with electric field gradients on a coarser k-mesh as a check (6 atoms, 2,000 k-points): 44 s on 4 vCPUs (Intel Xeon).", "r²SCAN single point (6 atoms, 968 k-points): 11 s on 4 vCPUs (Intel Xeon).", "Together these used 8.3 vCPU-minutes."]}}